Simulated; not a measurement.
{"formula": "Ag2HgI4", "space_group": "P-42m", "property": "point defect", "of": {"defect": "interstitial I"}, "method": {"name": "r²SCAN+rVV10 supercell at one k-point, searched from several starting structures in PBEsol, corrected for its size, and set against HSE06's band edges", "program": "VASP 6.6.1, with our DFT code for the band edges and the permittivity, and pydefect 0.10.1 for the correction"}, "notes": ["Charges from +1 to −1 were calculated, in a supercell of 56 atoms whose images lie 12.7 Å apart. There, at one mean-value k-point, away from Γ, VASP relaxed nine defect structures with PBEsol, and then, with r²SCAN+rVV10, the best at each charge that the defect held. A relaxation stops, often at its first step in the second functional, once it is predicted to gain under 4 meV more in the first or 8 meV in the second, and that gain is counted. One that runs out of steps may have up to 50 meV left. The size correction (after Kumagai and Oba) uses a static permittivity of 8.7 to 9.2 by axis.", "Each charge's spin was chosen at a k-point that splits degenerate levels, and in PBEsol unless another came close there, so a higher one may be the true one. Only its likeliest places were calculated, so a lower one may have been missed. Only the nearest neighbours are listed, so longer bonds may be left out.", "The remaining notes are on the crystal's structure and ground state.", "r²SCAN+rVV10 puts Cu's and Ag's filled d levels too high, so such a compound's gap is typically 1 to 2 eV too narrow, and can close.", "With spin–orbit coupling a gap in r²SCAN+rVV10 is usually too narrow, so it needn't be nearer the real one than the gap without."], "caution": "Some of these results are doubtful; see the notes after them.", "structure": {"cell": {"a": 6.369, "c": 6.322}, "sites": [["Ag", "2e", 0.5, 0, 0], ["Hg", "1b", 0.5, 0.5, 0.5], ["I", "4n", 0.2319, 0.2319, 0.2668]], "relaxed_in": "r²SCAN+rVV10", "starting_structure": "a calculated one from the Materials Project"}, "values": {"stable_charges": null, "transition_levels": null, "formation_energy_with_fermi_level_at_valence_band_top_eV": null, "formation_energy_with_fermi_level_in_mid_gap_eV": null}, "ground_state": {"method": "r²SCAN+rVV10", "program": "our DFT code", "energy_above_hull_meV_per_atom": 9, "magnetic_order": "none"}, "notes_on_the_results": {"notes": ["The band edges are HSE06's, by our DFT code, 2.0 eV apart. Aligned by the mean electrostatic potential, HSE06's valence-band top lies 0.41 eV below r²SCAN+rVV10's, and its conduction-band bottom 0.28 eV above r²SCAN+rVV10's, whose gap is 1.34 eV with the supercell's settings. These values leave out spin–orbit coupling, which narrows the ground state's gap by 0.22 eV. Unless it is said below, a deep level stays put while those edges move, so its depth changes by that edge's shift.", "The defect's levels aren't settled, since at a charge of −1 the whole cell rearranged. Started from the same rearrangement, the perfect supercell gains nothing that matters in PBEsol, so the rearrangement is the defect's own, and reaches too far for this cell.", "The study goes on without counting those runs of the defect, so none of the numbers below is settled. That leaves no calculated state at a charge of −1, though one there may be stable. It may lie far lower, so any formation energy below may be far too high, and any charge beyond those that were calculated is a guess. As the Fermi level rises through the gap, the defect's charge goes from +1 to 0. (+1/0) lies 1.29 eV above the valence-band top and 0.74 eV below the conduction-band bottom.", "At a charge of 0, with one unpaired electron and 73% of the atoms' spin on three I and one Ag, it has 1 Hg at 2.82 Å, 2 Ag at 2.85 to 2.96 Å and 1 I at 3.42 Å, and one Ag atom has moved 1.2 Å away from it. At a charge of +1, it has 2 I at 2.91 Å and 1 Hg at 3.17 Å, and one Hg atom has moved 1.6 Å away from it.", "Formation energy, not settled: 1.46 eV with the Fermi level in mid-gap (0.45 eV at the valence-band top and 1.73 eV at the conduction-band bottom), with a chemical potential, counted from the element at 0 K, of −0.41 eV for I, in equilibrium with solid HgI₂ from the Materials Project and solid HgI from the Materials Project. By these energies the crystal can't form from I₂ at 1000 K and 1 bar (−1.06 eV for I), so, of the growths that its competing phases allow, the one that needs the least of that gas is taken, whether or not it is the best. These energies put the crystal 9 meV per atom above its competing phases of other formulas, which is within the functional's error, so it is taken as level with them, which narrows the chemical potentials' range or fixes them.", "At a charge of −1 at least one starting structure didn't settle, or rearranged the whole cell, and is left out.", "These further numbers aren't settled. A state at a charge of −1 isn't counted, since the whole cell rearranged. If it is counted, then by r²SCAN+rVV10's own states, at +1, 0 and −1, (+1/−1) lies 0.90 eV below the conduction-band bottom.", "Another form of this crystal is 4 meV per atom lower, so this one may be unstable to a distortion that this supercell can't hold."], "on_the_method": {"known_error": "This sort of defect wasn't checked systematically, but donors' levels deeper than 0.1 eV were 0.4 eV from measured ones on average, and anion vacancies' 0.6 eV; formation energies were 0.5 eV off for Schottky and Frenkel pairs, nearly all in halides, and a like calculation of neutral oxygen vacancies was 0.8 eV off."}}, "run_times": {"this_property": ["Our DFT code, r²SCAN single point, 2 runs (7 atoms): 8 s (36 k-points) and 16 s (150 k-points) on 4 vCPUs (AMD EPYC).", "Our DFT code, r²SCAN single point with band energies, 2 runs (7 atoms, 36 k-points): 8 s (bands at 3 k-points) and 19 s (bands at 46 k-points) on 4 vCPUs (AMD EPYC).", "Our DFT code, HSE06 single point with band energies (7 atoms, 54 k-points, bands at 2 k-points): 78 s on 16 vCPUs (Intel Xeon).", "Our DFT code, r²SCAN single point with band energies (7 atoms, 5×5×5 k-mesh, bands at 4 k-points): 14 s on 4 vCPUs (Intel Xeon).", "Our DFT code, r²SCAN DFPT Γ-point phonons, permittivity and Born charges with their ground state (7 atoms, 5×5×5 k-mesh, further k-points of its own for the field's response): 60 s on 16 vCPUs (Intel Xeon).", "pydefect, finite-size charge corrections, 12 runs: 2 to 5 s each on 4 vCPUs, summing to 39 s.", "Its runs, timed or not, include those on the perfect crystal, and any on an element, but not those behind its hull of competing phases."]}}